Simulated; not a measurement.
{"formula": "La2Pt3Ga4Al", "space_group": "P-4m2", "property": "orbital make-up of the electronic states", "method": {"name": "r²SCAN, with Löwdin's projections of the states", "program": "our DFT code", "known_error": "In our tests on 61 crystals, our DFT code and VASP agreed within 0.05 eV on a centre and 1 point on a share nine times in ten, but another choice of orbitals often changes a share by 10 to 60% of itself, and typically moves a centre by 0.1 eV, or by 0.3 for an early metal's d and 0.7 for a metal's p."}, "notes": ["Our DFT code projects the states on free atoms' orbitals, made orthogonal by Löwdin's method, and our own script averages over energy, so counts and shares are approximate.", "A shell's centre is the mean energy of the middle 80% of its filled states, over all its element's atoms, and its marks are the means around their 10% and 90% points. Its count includes its share of the bonds, so a formally empty shell has one too.", "Energies are from the Fermi level, and states are counted down to −12 eV, or −17 for La 5d, Ga 4s, Ga 4p and Al 3p. A shell may have gaps between its marks, so its centre is a mean and needn't be a level. Weight in a distant band can pull a mark far out, and the centre too.", "Densities of states are of both spins, and are converged to about 5%, except beside narrow peaks and in dips. Those at the Fermi level are averaged over about 0.1 eV, so beside a steep edge they take in its tail.", "The rest of the states lies in shells that aren't named, such as most elements' outer s, or in no orbital, as between the atoms. Most metals' empty p shells aren't projected on, so their neighbours' counts and shares take in part of that weight.", "The d shell of La is wide enough to take in part of the neighbours' states, so its weight in the filled states and at the Fermi level can be too high.", "The f shell of La is empty in the free atom, so its count is mixed in from other states, and its weight in the filled states and at the Fermi level depends much on the projection.", "These states are calculated without spin–orbit coupling, which would split Pt 5d."], "structure": {"cell": {"a": 4.287, "c": 10.708}, "sites": [["La", "2g", 0, 0.5, 0.2557], ["Pt", "1a", 0, 0, 0], ["Pt", "2g", 0, 0.5, 0.6284], ["Ga", "1c", 0.5, 0.5, 0.5], ["Ga", "1d", 0, 0, 0.5], ["Ga", "2g", 0, 0.5, 0.8627], ["Al", "1b", 0.5, 0.5, 0]], "relaxed_in": "r²SCAN", "starting_structure": "a calculated one from the Alexandria database"}, "values": {"filled_shells": {"La 5d": {"electrons_per_atom": 2.0, "centre_eV": -2.56, "lower_mark_eV": -7.0, "upper_mark_eV": -0.2}, "La 4f": {"electrons_per_atom": 0.2, "centre_eV": -1.88, "lower_mark_eV": -4.8, "upper_mark_eV": -0.2}, "Pt 5d": {"electrons_per_atom": 8.9, "centre_eV": -3.51, "lower_mark_eV": -5.0, "upper_mark_eV": -1.9}, "Ga 4s": {"electrons_per_atom": 1.1, "centre_eV": -6.76, "lower_mark_eV": -9.0, "upper_mark_eV": -1.7}, "Ga 4p": {"electrons_per_atom": 2.2, "centre_eV": -3.1, "lower_mark_eV": -6.8, "upper_mark_eV": -0.4}, "Al 3p": {"electrons_per_atom": 2.1, "centre_eV": -3.54, "lower_mark_eV": -7.8, "upper_mark_eV": -0.7}}, "states_at_the_fermi_level_per_eV_per_atom": 0.55, "mean_states_per_eV_per_atom_in_ranges_from_the_fermi_level": {"−1.5 to 0 eV": 0.53, "−0.3 to 0 eV": 0.65, "0 to 0.3 eV": 0.47, "0 to 1.5 eV": 0.37}, "shares_at_the_fermi_level_percent": {"Ga 4p": 38, "La 5d": 29, "Pt 5d": 16, "Al 3p": 5, "La 4f": 3, "Ga 4s": 3, "the rest": 7}, "states_at_the_fermi_level_per_eV_per_atom_of_its_element": {"La 5d": 0.79, "La 4f": 0.094, "Pt 5d": 0.29, "Ga 4s": 0.036, "Ga 4p": 0.52, "Al 3p": 0.26}}, "ground_state": {"method": "r²SCAN", "program": "our DFT code", "energy_above_hull_meV_per_atom": 51, "magnetic_order": "none"}, "notes_on_the_results": {"notes": ["Within 1.5 eV of the Fermi level the density of states, per eV and atom and averaged over about 0.1 eV, is highest (0.66) at −0.15 eV. Within 1.5 eV of the Fermi level it is lowest (0.27) at +1.40 eV."]}, "run_times": {"this_property": ["Our DFT code, r²SCAN single point with density of states (10 atoms, 256 k-points, 1,350-point k-mesh for the density of states): 30 s on 16 vCPUs (AMD EPYC)."]}}